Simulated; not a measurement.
{"formula": "CuInZrSe3", "space_group": "Cmcm", "property": "orbital make-up of the electronic states", "method": {"name": "r²SCAN, with Löwdin's projections of the states", "program": "our DFT code", "known_error": "In our tests on 61 crystals, our DFT code and VASP agreed within 0.05 eV on a centre and 1 point on a share nine times in ten, but another choice of orbitals often changes a share by 10 to 60% of itself, and typically moves a centre by 0.1 eV, or by 0.3 for an early metal's d and 0.7 for a metal's p."}, "notes": ["Our DFT code projects the states on free atoms' orbitals, made orthogonal by Löwdin's method, and our own script averages over energy, so counts and shares are approximate.", "A shell's centre is the mean energy of the middle 80% of its filled states, over all its element's atoms, and its marks are the means around their 10% and 90% points. Its count includes its share of the bonds, so a formally empty shell has one too.", "Energies are from the valence-band top, and states are counted down to −12 eV, or −17 for In 5s, In 5p, Zr 4d and Se 4p. A shell may have gaps between its marks, so its centre is a mean and needn't be a level. Weight in a distant band can pull a mark far out, and the centre too.", "The shares of the highest filled and the lowest empty state are means over any states that are degenerate with them. Those within 0.3 eV can differ, since a flatter band nearby can outweigh that state.", "The rest of the states lies in shells that aren't named, such as most elements' outer s, or in no orbital, as between the atoms. Most metals' empty p shells aren't projected on, so their neighbours' counts and shares take in part of that weight.", "These states are calculated without spin–orbit coupling, which would split In 5p and Se 4p.", "The remaining notes are on the crystal's structure and ground state.", "r²SCAN puts Cu's and Ag's filled d levels too high, so such a compound's gap is typically 0.6 to 1.1 eV too narrow, and can close."], "structure": {"cell": {"a": 3.845, "b": 14.426, "c": 10.137}, "sites": [["Cu", "4c", 0, 0.4647, 0.25], ["In", "4c", 0, 0.749, 0.25], ["Zr", "4a", 0, 0, 0], ["Se", "4c", 0, 0.0691, 0.25], ["Se", "8f", 0, 0.3716, 0.0532]], "relaxed_in": "r²SCAN", "starting_structure": "a calculated one from the Open Quantum Materials Database"}, "values": {"filled_shells": {"Cu 3d": {"electrons_per_atom": 9.7, "centre_eV": -2.66, "lower_mark_eV": -4.0, "upper_mark_eV": -1.3}, "In 5s": {"electrons_per_atom": 1.8, "centre_eV": -3.53, "lower_mark_eV": -6.1, "upper_mark_eV": -0.9}, "In 5p": {"electrons_per_atom": 1.0, "centre_eV": null, "lower_mark_eV": null, "upper_mark_eV": -1.7}, "Zr 4d": {"electrons_per_atom": 2.8, "centre_eV": null, "lower_mark_eV": null, "upper_mark_eV": -1.3}, "Se 4p": {"electrons_per_atom": 4.6, "centre_eV": -3.39, "lower_mark_eV": -5.4, "upper_mark_eV": -1.1}}, "shares_within_0.3_eV_of_the_valence_band_top_percent": {"Se 4p": 56, "Cu 3d": 17, "In 5s": 16, "Zr 4d": 8, "In 5p": 1, "the rest": 3}, "shares_within_0.3_eV_of_the_conduction_band_bottom_percent": {"Zr 4d": 75, "Se 4p": 13, "In 5p": 3, "Cu 3d": 2, "In 5s": 1, "the rest": 6}, "shares_of_the_highest_filled_state_percent": {"Se 4p": 51, "In 5s": 31, "Cu 3d": 15, "the rest": 3}, "shares_of_the_lowest_empty_state_percent": {"Zr 4d": 84, "Se 4p": 7, "In 5p": 5, "Cu 3d": 1, "the rest": 4}}, "ground_state": {"method": "r²SCAN", "program": "our DFT code", "energy_above_hull_meV_per_atom": 51, "magnetic_order": "none"}, "notes_on_the_results": {"notes": ["Part of In 5p lies far down, among the s bands, which pull its lower mark down to −13.6 eV, and can pull its centre too, which comes out at −5.59 eV, so neither is given as a value.", "Part of Zr 4d lies far down, among the s bands, which pull its lower mark down to −9.3 eV, and can pull its centre too, which comes out at −3.46 eV, so neither is given as a value.", "The remaining notes are on the crystal's structure and ground state.", "The crystal's relaxation began in space group Pnma with 24 atoms in the primitive cell, and ended within 0.03 Å of the higher symmetry of space group Cmcm."]}, "run_times": {"this_property": ["Our DFT code, r²SCAN single point with density of states (12 atoms, 192 k-points, 1,350-point k-mesh for the density of states): 57 s on 16 vCPUs (Intel Xeon)."]}}